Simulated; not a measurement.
{"formula": "Nb2Pt3", "space_group": "Immm", "property": "surface energy and work function", "of": {"face": "(0 0 1)", "termination": "Pt, with Nb at 1.30 Å beneath it as cut"}, "method": {"name": "r²SCAN on a slab", "program": "dft", "known_error": "In our r²SCAN tests, work functions were 0.2 eV too low on average and up to 0.7 (37 faces of 16 crystals), and five elements' mean surface energies within 21% of measurement; compounds' are untested."}, "notes": ["The surface stress is rough: in our test on one face of a metal, it went from 0.8 to 1.9 N/m with the mesh and the thickness.", "The cut breaks 35.6 Pt–Pt (2.87 Å) and 17.8 Nb–Pt (2.79 Å) bonds per nm², for the two new faces together.", "The slab is bare and stoichiometric. A learned potential (PET-OMat) chose its cut and starting positions, from which r²SCAN relaxed it. A reconstruction may have been missed, and no other thickness was tried.", "The values leave out spin–orbit coupling."], "structure": {"cell": {"a": 2.797, "b": 4.018, "c": 14.283}, "sites": [["Nb", "4i", 0, 0, 0.3934], ["Pt", "2a", 0, 0, 0], ["Pt", "4i", 0, 0, 0.1977]], "relaxed_in": "r²SCAN", "starting_structure": "a calculated one from the Alexandria database", "slab": {"atoms": 10, "thickness_A": 14.3, "surface_cell": {"a": 2.8, "b": 4.02, "gamma": 90.0}}}, "values": {"surface_energy_J_per_m2": 2.6, "work_function_eV": 5.22, "tensile_surface_stress_averaged_over_directions_N_per_m": 2.6, "outer_atoms_move_out_from_slab_middle_A": {"Pt": -0.07}}, "ground_state": {"method": "r²SCAN", "program": "dft", "energy_above_hull_meV_per_atom": 21, "magnetic_order": "none"}, "run_times": {"this_property": ["The learned potential PET-OMat, first guess at the structure, which DFT may not use (5 atoms): 13 s on 4 vCPUs (AMD EPYC).", "The learned potential PET-OMat, screening and relaxations of candidate slabs, 3 runs (at most 112 atoms): from 19 s (1 face) to 64 s (13 faces) on 16 vCPUs (Intel Xeon), summing to 1.9 min.", "r²SCAN relaxation in a fixed cell (30 atoms, 64 k-points, cell with vacuum, 5 steps): 4 s on one H100 GPU.", "r²SCAN relaxation in a fixed cell (10 atoms, 117 k-points, cell with vacuum, 5 steps): 31 s on 4 vCPUs (Intel Xeon Platinum 8488C).", "r²SCAN relaxation in a fixed cell, 2 runs (cell with vacuum, 5 steps): 45 s (20 atoms, 65 k-points) and 48 s (40 atoms, 39 k-points) on 16 vCPUs (AMD EPYC).", "r²SCAN single point, 5 runs: from 23 s (10 atoms, 280 k-points, cell with vacuum) to 3.5 min (30 atoms, 144 k-points, cell with vacuum) on 4 vCPUs, summing to 7.4 min.", "r²SCAN single point, 3 runs: from 32 s (10 atoms, 1,360 k-points) to 85 s (20 atoms, 160 k-points, cell with vacuum) on 16 vCPUs, summing to 2.8 min.", "Together these used 2.2 vCPU-hours and 4 s of an H100.", "These runs were for 4 cuts of its faces together."]}}